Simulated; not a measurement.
{"fragment": "SiHCl2", "formula": "SiHCl2", "covered_by": "Ni*, 18 in the cell, or 15.6 a nm²", "face": "NiSi₂(111)", "about": "Part of a network of reactions for the thermal atomic layer deposition of NiSi2 on itself. The slab was cut from the crystal at rev-vdW-DF2's lattice (a = 5.437 Å), and is 10.9 Å thick, with its lowest 50% of atoms held and Si outermost. In rev-vdW-DF2 it had the lowest surface energy of 18 endings of 9 low-index faces that aren't polar, each in its smallest cell, at chemical potentials midway between those of the film's equilibria with its two neighbouring solids. In rev-vdW-DF2's tests of this slab with Cl, CO and an adatom, a finer k-mesh than the energies' moved an energy of adsorption by up to 0.02 eV (2.5%), a wider cell (where the site was the same) by 0.009 eV (1.1%), and more held layers by 0.01 eV (1.2%), where the percentages are of those energies' mean size.", "method": "Plane-wave PAW DFT in our DFT code. rev-vdW-DF2 made the structures and vibrations, from starts that learned potentials proposed, and r²SCAN+rVV10, optB88-vdW and RPBE are single points on those structures. optB88-vdW is close kin to rev-vdW-DF2, so their agreement shows little. RPBE has no dispersion, so it binds large fragments too weakly, to the slab and to each other. A star marks what is adsorbed. Energies are electronic, with no zero-point energy unless they say so. PET-MAD ran with D3 dispersion. The slab is Ni36Si72, with its lowest 54 atoms held, in a cell of 1.15 nm² by 30 Å, with a dipole correction. Its k-mesh is 2×2 shifted for structures and 3×3 shifted for energies, which are extrapolated from a Gaussian smearing of 0.2 eV. Each energy had a search for lower electronic states. rev-vdW-DF2's also tested for a magnet, and the other methods have spin only where it found one. But r²SCAN+rVV10, which favours magnets, was tried with spin on this layer in any case. In a bond or a structure the slab's atoms are marked (s) and the layer's (l), and z is from the slab's highest atom under the layer alone. Atoms count as bonded within 1.22 times the sum of their covalent radii plus 0.1 Å, and hollows of different stacking aren't told apart. Wavenumbers are with the slab held still, so by the reduced mass the stretch of a bond to one of its atoms is too low, by up to about half where that atom is much the lighter. The layer is held still too, so the stretch of a heavy atom's bond to one of its light atoms can be several times too low. The layer serves as the surface. Its atoms stay near their places in the lowest arrangement found in which all touch the slab, and none of the slab's moves by over about 1.8 Å. Each energy is taken against that layer alone. Whatever the equation names is added to the whole layer. Whether such a layer would form, or last at a process's temperature, isn't tested here.", "the_layer_alone_in_rev-vdW-DF2": {"copies_by_their_bonds": {"Ni to 3 Ni and 4 Si": 9, "Ni to 1 Ni and 3 Si": 9}, "contacts_of_bonding_length_between_copies": {"Ni–Ni": 27}, "it_rebuilds_the_face": "It moves atoms of the slab by up to about 1.4 Å."}, "known_errors": ["Against 9 binding energies of H, O and small molecules on Ru, Rh and Ir, derived from measurements, the mean absolute error was 0.33 eV (29% of the mean size) in rev-vdW-DF2, 0.49 (43%) in r²SCAN+rVV10, 0.33 (29%) in optB88-vdW and 0.29 (25%) in RPBE. In rev-vdW-DF2, all of them were too strong. RPBE's error is mostly that of NH₃ and two alkanes, which it binds too weakly or not at all. In rev-vdW-DF2, 7 differences between them of over 0.2 eV (0.61 on average) were 25% off, and 100% had the right sign. So rev-vdW-DF2 missed our pass mark (0.2 eV and 25%, with differences under 50% off and 85% right in sign). Trends between faces are barely tested. No measured case had a halogen, a precursor or a large ligand, or was on Mo or a compound.", "That check is of clean faces. Among spectators only two values were checked, water's binding among O on Ru and CO's barrier to burning among O on Rh (with 0.44 of a layer, against the measured 0.5), and the mean absolute error was 0.18 eV (20% of the mean size) in rev-vdW-DF2, 0.33 (37%) in r²SCAN+rVV10, 0.18 (21%) in optB88-vdW and 0.27 (30%) in RPBE. These are too few for a pass.", "A lower arrangement may exist. A fragment that is no step's reactant has seldom had such a start.", "Of 161 random states and tops on covered faces, a search twice as long from another seed found one lower by over 0.1 eV for 29 (18%), by 1.12 eV at most, and only a higher one for 25. It found one for 1 of the 2 that had none.", "In 14 random cases with no spin in the narrower cells, VASP's r²SCAN+rVV10 gave the saddles' heights over their two ends within 0.008 eV of this program's on average (1.0% of their mean size), and 0.04 eV at worst."], "search": "The learned potential PET-MAD relaxed 112 starts, and then 64 changes to the lowest. Another learned potential relaxed the lowest again, with more starts. DFT relaxed 3 of the proposed structures.", "reaction": "2 HCl(g) + SiH4(g) → SiHCl2* + 2.5 H2(g)", "its_energy_eV": {"covered": {"rev-vdW-DF2": -3.35, "r²SCAN+rVV10": -3.87, "optB88-vdW": -3.13, "RPBE": -2.21, "range": "1.66 eV, 53% of their mean size (0.74 eV without RPBE)", "signs": "agree"}, "clean": {"rev-vdW-DF2": -2.42, "r²SCAN+rVV10": -2.57, "optB88-vdW": -2.54, "RPBE": -1.64}}, "rise_from_the_clean_face_eV": {"rev-vdW-DF2": -0.93, "r²SCAN+rVV10": -1.3, "optB88-vdW": -0.59, "RPBE": -0.57, "range": "0.73 eV, 86% of their mean size (0.71 eV without RPBE)", "signs": "agree"}, "in_rev-vdW-DF2": {"bonded": "Cl to 1 Ni (×2); Si to 4 Ni; H to 1 Ni", "bonded_on_the_clean_face": "Si to 1 Si", "bonds_to_the_slab_Å": {"Cl1–Ni(l)": [2.35], "Si2–Ni(l)": [2.26, 2.31, 2.45, 2.48], "H3–Ni(l)": [1.62], "Cl4–Ni(l)": [2.35]}, "own_bonds_Å": {"Cl1–Si2": 2.17, "Si2–H3": 1.66, "Si2–Cl4": 2.17}, "bader_charge_e": -0.08, "bader_charges_e": {"Cl1": -0.66, "Si2": 1.73, "H3": -0.49, "Cl4": -0.66}, "work_function_eV": {"the_layer_alone": 4.96, "with_it": 4.89}, "wavenumbers_cm-1": "39 87 94 153 180 197 259 404 426 508 1125 1517", "structure_Å": "Cl1 0.00 0.00 2.91; Si2 1.44 1.06 1.67; H3 2.81 0.28 2.19; Cl4 1.61 2.83 2.90; Ni(l) -0.53 0.06 0.62; Ni(l) 1.30 1.16 -0.63; Ni(l) 1.33 3.30 0.62; Ni(l) 3.19 0.07 0.63"}, "run_times": ["a search for a fragment's layers with the learned potential PET-MAD (135 atoms): 3,081 s on 16 vCPUs (AMD EPYC).", "anneals by molecular dynamics, and relaxations with a learned potential, and not DFT (126 atoms): 50 s on one shared H100.", "relaxations with a learned potential, and not DFT, 2 runs (126 to 130 atoms): 1 to 17 s each on one shared H100.", "rev-vdW-DF2 relaxation of a slab in our DFT code, 6 runs (126 to 130 atoms): 147 to 471 s each on 16 vCPUs (AMD EPYC, Intel Xeon).", "rev-vdW-DF2 single point on a slab in our DFT code, with a search for lower electronic states, 4 runs (126 to 130 atoms): 41 to 895 s each on 16 vCPUs (AMD EPYC, Intel Xeon).", "a search for a fragment's poses with the learned potential PET-MAD (130 atoms): 782 s on 16 vCPUs (Intel Xeon).", "r²SCAN+rVV10 single point on a slab in our DFT code, with a search for lower electronic states, 2 runs (126 to 130 atoms): 195 to 452 s each on 16 vCPUs (AMD EPYC, Intel Xeon).", "optB88-vdW single point on a slab in our DFT code, with a search for lower electronic states, 2 runs (126 to 130 atoms): 108 to 110 s each on 16 vCPUs (Intel Xeon).", "RPBE single point on a slab in our DFT code, with a search for lower electronic states, 2 runs (126 to 130 atoms): 60 to 78 s each on 16 vCPUs (AMD EPYC).", "r²SCAN+rVV10 single point on a slab in our DFT code, with a search for lower electronic states, 2 runs (126 to 130 atoms): 329 to 729 s each on 32 vCPUs (AMD EPYC, Intel Xeon).", "rev-vdW-DF2 force constants of an adsorbate by finite differences in our DFT code (130 atoms): 856 s on 16 vCPUs (AMD EPYC)."]}